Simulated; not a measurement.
{"material": "amorphous SiO₂/largely crystalline HfO₂ with an oxide layer of 75% La and 25% Zr", "family": "dipole layers between amorphous silica and largely crystalline hafnia", "design": {"dopant": "La", "codopant": "Zr", "share": 25}, "added_cations_1e14_per_cm2": {"La": 5.44, "Zr": 1.81}, "method": "Learned potentials made this structure. NEP89 quenched the two films, and PET-MAD relaxed them, and then, with every mass set to 25 u, melted the middle of the stack at 5000 K, held it at 3200 K for 4.5 ps, cooled it to 1400 K in 9 ps and then to 100 K, and relaxed it. r²SCAN at 500 eV (PAW, Γ point, dipole correction) then relaxed it for up to 12 steps, towards 0.12 eV/Å. Atoms tagged 0 stayed where the potentials put them, and those tagged 2 moved as one body. The undoped stacks' and crystalline oxides' values were calculated beforehand in the DFT code, with the same PAW files. A threshold shift is the vacuum step of a blank, which is the same stack with a layer of HfO₂, less this stack's.", "check_against_measurements": "This method missed its check: for six elements, differences between mean shifts were 0.32 V off, where 0.25 was allowed and predicting no change gives 0.44. That supports a large change's direction, and not its size. The other quantities are unchecked. No measured shift was compared for Zr.", "limits": "There is no silicon channel, gate metal or fixed charge, and the layer was put at the interface by hand. The potentials have no explicit long-range electrostatics. PET-MAD's energies favour large dipoles more than r²SCAN's do, so it probably exaggerates differences between layers. The slab's free faces can set its gap. The melt's height is fixed by an assumed volume for each oxide, which the added thickness mostly repeats.", "note": "This is one small glass. Its step scatters from glass to glass by 0.6 to 1.2 V, depending on the layer, so only the mean of many is a prediction. A state's shares are as the DFT code divides it among the atoms, and another division would give other shares.", "zero_of_the_shifts": "The blank only adds HfO₂ to HfO₂, which should shift nothing, yet its vacuum step lies 0.26 ± 0.05 V from that of the stack with no layer, for an unknown cause. So the zero of these shifts is unsure by about that much, and those from the blank were mostly more negative than the measured ones.", "threshold_shift_of_all_cells_V": {"mean": -0.582, "standard_error": 0.071, "cells": 128, "mean_from_the_stack_with_no_layer": -0.317}, "r2SCAN": {"vacuum_step_hafnia_less_silica_eV": -3.397, "slab_gap_eV": 1.179, "highest_filled_state_shares": {"Si": 0.06, "O": 0.93, "Hf": 0.0, "La": 0.0, "Zr": 0.0}, "lowest_empty_state_shares": {"Si": 0.0, "O": 0.39, "Hf": 0.61, "La": 0.0, "Zr": 0.0}, "threshold_shift_V": 2.15, "largest_force_left_eV_per_angstrom": 0.095, "dopants": {"La": {"effective_coordination_number": 5.05, "oxygen_bond_angstrom": 2.414, "share_of_its_oxygens_on_Si": 0.61, "share_of_its_oxygens_on_Hf": 0.39}, "Zr": {"effective_coordination_number": 4.5, "oxygen_bond_angstrom": 2.049, "share_of_its_oxygens_on_Si": 0.38, "share_of_its_oxygens_on_Hf": 0.38}}, "Si_O_Si_bridges": 40, "oxygens_on_one_Si": 16, "O_O_bonds": 0}, "structure_from_the_learned_potentials": {"cell_angstrom": [10.5, 10.5, 29.0], "elements": "Si O O O O O O Si O Si O O Si O Si Si O O O O O O O Si O Si Si Si O Si O O Si O Si O O O Si Si O O O O O O Si Si O O O O O O Si Si O O O O O Si Si O O O O Si O Si O Si Hf O O Hf O O Hf Hf Hf O O Hf O O Hf O O O O O O Hf Hf O O Hf O O O O O O O O Hf O O Hf O O Hf Hf O O Hf O O O O O O Hf O Hf O O O Hf O O O Hf Hf Hf Hf O O O O O Hf Hf O O O O O O La O Zr La La O O La O O La La O O Zr", "tags": "111010101010111010011001010101100011111010010110000111001101001101000001211112221112221121212212111211121112221221221211222121111212212121212222111111111111111111111", "positions_angstrom": [[5.238, 2.07, 16.027], [1.863, 0.449, 11.18], [2.805, 8.506, 11.633], [4.388, 4.452, 5.955], [3.79, 7.842, 16.697], [7.135, 4.186, 5.888], [10.448, 4.316, 12.567], [8.097, 5.47, 6.263], [7.698, 3.338, 12.601], [2.338, 1.19, 5.699], [6.407, 1.06, 9.701], [5.652, 2.505, 7.332], [4.173, 8.258, 8.799], [7.429, 6.148, 10.017], [3.122, 6.977, 11.196], [0.326, 8.301, 8.324], [7.95, 8.156, 11.447], [5.387, 7.601, 7.933], [7.51, 8.94, 6.866], [6.726, 10.354, 11.883], [2.73, 2.754, 11.938], [2.685, 3.723, 7.667], [7.8, 0.941, 7.457], [0.361, 5.871, 12.3], [9.202, 10.196, 5.311], [5.58, 0.02, 10.688], [0.176, 9.542, 5.642], [2.975, 7.299, 15.399], [9.549, 5.746, 5.562], [3.113, 1.53, 11.003], [9.618, 6.264, 11.29], [5.148, 8.707, 5.671], [6.307, 1.23, 8.104], [0.181, 9.492, 7.256], [1.478, 9.347, 11.187], [8.851, 1.043, 16.166], [9.335, 7.922, 9.106], [5.042, 9.205, 9.963], [7.398, 4.894, 8.968], [5.132, 10.328, 5.927], [6.34, 2.883, 15.141], [1.743, 5.409, 5.727], [5.978, 4.854, 8.169], [3.582, 6.959, 9.676], [0.517, 6.892, 7.534], [3.427, 1.876, 9.45], [5.223, 6.78, 13.29], [0.481, 6.482, 5.96], [0.49, 7.967, 5.174], [2.345, 2.781, 5.242], [3.814, 0.568, 5.382], [3.011, 8.92, 8.001], [1.012, 8.836, 9.717], [1.789, 6.122, 11.635], [2.765, 4.144, 6.097], [6.256, 7.944, 6.602], [7.89, 3.536, 9.66], [10.146, 4.973, 17.824], [8.501, 5.274, 7.839], [4.464, 0.814, 11.528], [6.557, 0.323, 5.264], [7.849, 10.387, 6.195], [7.212, 8.964, 12.61], [0.358, 9.15, 12.314], [1.267, 0.123, 5.07], [0.88, 2.508, 9.277], [5.297, 0.058, 7.553], [2.272, 2.344, 8.412], [1.971, 1.234, 7.283], [5.749, 4.013, 6.778], [7.004, 6.656, 5.983], [8.63, 7.195, 10.34], [10.026, 2.226, 23.495], [2.337, 8.647, 14.805], [4.148, 1.934, 19.007], [0.742, 5.641, 19.744], [9.633, 2.019, 18.505], [3.628, 3.975, 23.922], [2.186, 7.474, 22.4], [4.777, 5.723, 23.488], [3.453, 3.871, 18.496], [9.437, 9.647, 18.629], [6.004, 0.836, 16.828], [10.024, 5.726, 23.504], [6.026, 5.724, 21.903], [6.068, 0.473, 23.869], [0.768, 2.311, 19.798], [2.043, 3.867, 20.238], [8.877, 7.477, 23.93], [4.342, 6.341, 12.045], [8.88, 0.482, 23.93], [1.437, 0.45, 20.174], [8.878, 3.974, 23.925], [4.775, 9.221, 23.494], [0.642, 9.105, 19.679], [0.776, 9.219, 21.918], [10.389, 6.535, 13.738], [8.606, 3.954, 18.761], [7.263, 4.073, 20.299], [0.819, 3.977, 23.868], [4.754, 7.349, 20.104], [4.763, 5.73, 18.06], [8.516, 4.903, 15.115], [3.304, 9.222, 22.106], [7.289, 7.508, 20.137], [4.273, 6.575, 14.616], [3.34, 7.439, 18.642], [8.555, 2.227, 22.106], [0.82, 0.476, 23.868], [7.441, 7.476, 22.396], [9.991, 3.999, 20.188], [3.628, 7.474, 23.921], [10.027, 9.225, 23.505], [5.985, 5.777, 19.728], [8.554, 9.228, 22.119], [3.3, 5.724, 22.105], [7.824, 0.596, 17.832], [0.783, 2.225, 21.913], [7.502, 5.692, 18.164], [6.867, 0.489, 20.015], [0.774, 5.728, 21.916], [3.307, 2.223, 22.112], [6.069, 3.98, 23.868], [5.824, 2.354, 19.829], [3.629, 0.472, 23.924], [5.898, 9.1, 19.759], [2.249, 5.64, 18.431], [1.694, 2.521, 17.956], [1.742, 8.814, 18.109], [7.442, 0.477, 22.402], [7.041, 9.098, 18.007], [8.553, 5.727, 22.115], [6.068, 7.47, 23.864], [8.563, 7.731, 18.254], [7.439, 3.977, 22.396], [0.194, 1.979, 16.617], [4.775, 2.224, 23.501], [0.346, 3.497, 15.418], [6.029, 2.23, 21.918], [9.47, 7.365, 16.483], [0.818, 7.476, 23.878], [6.029, 9.22, 21.911], [2.19, 3.974, 22.396], [2.192, 0.473, 22.397], [4.766, 4.137, 20.018], [8.142, 9.424, 13.827], [4.256, 9.406, 18.773], [7.165, 2.575, 18.259], [1.073, 0.633, 15.536], [5.834, 8.264, 13.126], [10.477, 8.974, 14.486], [9.679, 1.478, 12.535], [10.39, 5.577, 15.851], [9.43, 2.069, 10.214], [6.126, 5.099, 16.038], [10.0, 7.251, 19.571], [4.011, 1.364, 15.285], [7.731, 1.402, 13.814], [1.821, 6.196, 15.676], [6.483, 5.821, 13.611], [3.215, 10.258, 16.726], [1.12, 2.288, 13.354], [1.94, 7.448, 20.288], [4.621, 3.394, 16.856], [8.338, 4.984, 13.122]]}, "structure_after_r2SCAN": {"cell_angstrom": [10.5, 10.5, 29.0], "elements": "Si O O O O O O Si O Si O O Si O Si Si O O O O O O O Si O Si Si Si O Si O O Si O Si O O O Si Si O O O O O O Si Si O O O O O O Si Si O O O O O Si Si O O O O Si O Si O Si Hf O O Hf O O Hf Hf Hf O O Hf O O Hf O O O O O O Hf Hf O O Hf O O O O O O O O Hf O O Hf O O Hf Hf O O Hf O O O O O O Hf O Hf O O O Hf O O O Hf Hf Hf Hf O O O O O Hf Hf O O O O O O La O Zr La La O O La O O La La O O Zr", "tags": "111010101010111010011001010101100011111010010110000111001101001101000001211112221112221121212212111211121112221221221211222121111212212121212222111111111111111111111", "positions_angstrom": [[5.076, 1.835, 15.691], [1.998, 0.356, 11.228], [2.822, 8.342, 11.595], [4.388, 4.452, 5.955], [3.738, 7.49, 16.421], [7.135, 4.186, 5.888], [10.611, 3.939, 12.234], [8.097, 5.47, 6.263], [7.926, 3.199, 12.339], [2.338, 1.19, 5.699], [6.412, 0.984, 9.691], [5.652, 2.505, 7.332], [4.089, 8.26, 8.646], [7.419, 6.094, 10.024], [3.12, 6.862, 10.988], [0.326, 8.301, 8.324], [8.167, 7.717, 11.73], [5.387, 7.601, 7.933], [7.51, 8.94, 6.866], [6.829, 10.015, 11.685], [2.909, 2.662, 11.929], [2.685, 3.723, 7.667], [7.8, 0.941, 7.457], [0.44, 5.507, 12.04], [9.202, 10.196, 5.311], [5.618, -0.13, 10.593], [0.176, 9.542, 5.642], [2.905, 7.016, 15.102], [9.549, 5.746, 5.562], [3.251, 1.446, 10.965], [9.731, 5.911, 10.991], [5.148, 8.707, 5.671], [6.307, 1.23, 8.104], [0.181, 9.492, 7.256], [1.554, 9.263, 11.143], [8.75, 0.797, 15.935], [9.349, 7.943, 9.187], [4.936, 9.121, 9.9], [7.392, 4.856, 8.942], [5.132, 10.328, 5.927], [6.192, 2.655, 14.834], [1.743, 5.409, 5.727], [5.978, 4.854, 8.169], [3.411, 6.944, 9.444], [0.517, 6.892, 7.534], [3.459, 1.82, 9.414], [5.19, 6.548, 13.024], [0.481, 6.482, 5.96], [0.49, 7.967, 5.174], [2.345, 2.781, 5.242], [3.814, 0.568, 5.382], [2.996, 8.965, 7.814], [1.091, 8.816, 9.669], [1.869, 5.936, 11.507], [2.765, 4.144, 6.097], [6.256, 7.944, 6.602], [7.86, 3.49, 9.604], [10.041, 4.712, 17.595], [8.501, 5.274, 7.839], [4.586, 0.7, 11.512], [6.557, 0.323, 5.264], [7.849, 10.387, 6.195], [7.226, 8.715, 12.582], [0.382, 9.032, 12.212], [1.267, 0.123, 5.07], [0.942, 2.529, 9.326], [5.297, 0.058, 7.553], [2.272, 2.344, 8.412], [1.971, 1.234, 7.283], [5.749, 4.013, 6.778], [7.004, 6.656, 5.983], [8.709, 7.034, 10.326], [9.919, 1.922, 23.206], [2.292, 8.405, 14.586], [4.048, 1.637, 18.713], [0.632, 5.346, 19.442], [9.518, 1.721, 18.282], [3.521, 3.67, 23.632], [2.079, 7.169, 22.111], [4.67, 5.419, 23.199], [3.349, 3.582, 18.219], [9.345, 9.354, 18.329], [5.846, 0.577, 16.476], [9.917, 5.421, 23.214], [5.919, 5.42, 21.614], [5.961, 0.169, 23.58], [0.666, 2.018, 19.526], [1.941, 3.584, 19.97], [8.769, 7.172, 23.641], [4.433, 6.21, 11.685], [8.773, 0.178, 23.641], [1.333, 0.152, 19.895], [8.77, 3.67, 23.636], [4.668, 8.916, 23.204], [0.55, 8.81, 19.368], [0.669, 8.914, 21.629], [10.298, 6.126, 13.461], [8.51, 3.658, 18.498], [7.164, 3.767, 20.017], [0.712, 3.672, 23.579], [4.666, 7.047, 19.823], [4.664, 5.427, 17.8], [8.438, 4.71, 14.855], [3.197, 8.918, 21.817], [7.195, 7.21, 19.862], [4.166, 6.294, 14.284], [3.255, 7.135, 18.359], [8.448, 1.922, 21.817], [0.713, 0.171, 23.579], [7.334, 7.171, 22.107], [9.884, 3.711, 19.932], [3.521, 7.169, 23.631], [9.92, 8.92, 23.216], [5.889, 5.474, 19.433], [8.447, 8.923, 21.83], [3.193, 5.42, 21.816], [7.668, 0.305, 17.52], [0.676, 1.92, 21.623], [7.408, 5.406, 17.886], [6.758, 0.189, 19.728], [0.667, 5.424, 21.627], [3.2, 1.918, 21.822], [5.962, 3.676, 23.579], [5.716, 2.057, 19.534], [3.522, 0.167, 23.635], [5.81, 8.794, 19.469], [2.141, 5.344, 18.137], [1.588, 2.267, 17.723], [1.661, 8.514, 17.817], [7.335, 0.172, 22.113], [6.932, 8.8, 17.713], [8.446, 5.422, 21.826], [5.961, 7.166, 23.575], [8.478, 7.442, 17.963], [7.332, 3.672, 22.107], [0.079, 1.694, 16.413], [4.668, 1.919, 23.212], [0.272, 3.231, 15.255], [5.922, 1.926, 21.629], [9.417, 7.098, 16.23], [0.711, 7.172, 23.589], [5.922, 8.915, 21.622], [2.083, 3.669, 22.106], [2.084, 0.168, 22.108], [4.671, 3.833, 19.737], [8.041, 9.268, 13.842], [4.17, 9.097, 18.495], [7.049, 2.284, 17.968], [1.024, 0.314, 15.46], [5.828, 8.031, 13.053], [10.404, 8.826, 14.313], [9.822, 1.217, 12.752], [10.316, 5.3, 15.59], [9.556, 2.307, 10.416], [6.032, 4.832, 15.734], [9.904, 6.973, 19.291], [3.794, 1.188, 14.977], [7.774, 1.239, 13.605], [1.747, 5.921, 15.372], [6.407, 5.538, 13.363], [3.192, 9.937, 16.418], [1.386, 2.017, 13.349], [1.841, 7.149, 20.0], [4.491, 3.133, 16.567], [8.322, 4.935, 12.86]]}, "run_times": ["melt and quench of 2 cells with the learned potential PET-MAD, 64 runs (165 atoms): 2,070 to 5,464 s each on 4 vCPUs (AMD EPYC, Intel Xeon).", "r²SCAN relaxation, 128 runs (165 atoms): 116 to 907 s each on 16 vCPUs (AMD EPYC, Intel Xeon).", "HSE06 single point, 4 runs (165 atoms): 551 to 879 s each on 16 vCPUs (AMD EPYC, Intel Xeon)."]}